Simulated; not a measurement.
{"formula": "Li4Ca3Cr2N6", "space_group": "C2/m", "property": "plasma frequency and Fermi velocity", "method": {"name": "r²SCAN", "program": "The DFT code and BoltzTraP2 26.3.1", "known_error": "In our tests on 28 metals, its plasma frequencies missed the measured ones by 13% in the median and were mostly too high, most of all in the magnets Fe and FeSn, at 1.7 and 2.6 times the measured."}, "notes": ["BoltzTraP2 interpolated the bands from 7151 irreducible k-points. The sums over the Fermi surface are at 300 K, without spin–orbit coupling. The plasma frequency is Drude's, unscreened. All electrons are taken to have one mean free path λ, which isn't calculated. Correlations that make electrons heavier are left out.", "These are the figures of the magnetic order that is given, and can change much with that order.", "The remaining notes are on the crystal's structure and ground state.", "r²SCAN can give a metal moments that are too large, or that the real one lacks, and can choose the wrong order.", "r²SCAN puts the magnetic metals Cr, Fe and Co too low in energy beside many of their compounds, so this crystal's energy above the hull may be too high."], "caution": "Some of these results are doubtful; see the notes after them.", "structure": {"cell": {"a": 5.851, "b": 9.787, "c": 6.029, "beta": 90.48}, "sites": [["Li", "8j", 0.1388, 0.3282, 0.8724], ["Ca", "2a", 0, 0, 0], ["Ca", "4h", 0, 0.1768, 0.5], ["Cr", "4i", 0.3878, 0, 0.6631], ["N", "4i", 0.2857, 0, 0.355], ["N", "8j", 0.217, 0.3488, 0.2069]], "relaxed_in": "r²SCAN", "starting_structure": "a calculated one from the Open Quantum Materials Database"}, "values": {"plasma_frequency_eV": 0.5, "rms_fermi_velocity_1e5_m_per_s": 1.43, "resistivity_times_mean_free_path_1e-16_ohm_m2": 347, "lowest_plasma_frequency_eV": 0.28, "highest_plasma_frequency_eV": 0.71, "resistivity_times_mean_free_path_along_best_axis_1e-16_ohm_m2": 164, "resistivity_times_mean_free_path_along_worst_axis_1e-16_ohm_m2": null}, "ground_state": {"method": "r²SCAN", "program": "dft", "energy_above_hull_meV_per_atom": 3, "magnetic_order": "antiferromagnetic"}, "notes_on_the_results": {"notes": ["The plasma frequency is 0.71 eV along b, 0.41 at 18° from [10−1] and 0.28 at 16° from [101], with a root mean square of 0.50. On their own k-mesh, these sums have 0.054 states per eV and atom at the Fermi level.", "The resistivity times λ is 164 × 10⁻¹⁶ Ω m² along b, 592 at 20° from a and 1200 at 20° from the normal to the ab plane, with a harmonic mean of 347. A product of over 999 isn't given as a value, since it is only rough, and the k-mesh's noise can make it far too low.", "In this method it has few carriers, whose number rests on a slight overlap of the bands, so these figures are only rough.", "The remaining notes are on the crystal's structure and ground state.", "The ground state's bands, in r²SCAN, touch or overlap only slightly, and that functional can close a real gap."]}, "run_times": {"this_property": ["r²SCAN single point with band energies, 15 runs (15 atoms, 540 k-points, spin-polarised): from 26 s (bands at 129 k-points) to 3.3 min (bands at 1,192 k-points) on 16 vCPUs, summing to 28 min.", "BoltzTraP2, band interpolation and Boltzmann transport, 4 runs (15 atoms, 4 bands): from 2 s (129 irreducible k-points) to 28 s (2,528 irreducible k-points) on 4 vCPUs (AMD EPYC), summing to 36 s.", "BoltzTraP2, band interpolation and Boltzmann transport (15 atoms, 4 bands, 7,151 irreducible k-points): 2.0 min on 32 vCPUs (AMD EPYC).", "Together these used 8.7 vCPU-hours."]}}